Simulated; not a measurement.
{"formula": "C9H14Br2N4", "space_group": "P2_1/m", "property": "refractive index and optical absorption", "method": {"name": "r²SCAN+rVV10 by independent particles, moved to HSE06's gap, without excitons, local fields, phonons or spin–orbit coupling", "program": "dft", "known_error": "In our tests on three crystals of molecules or rare-gas atoms the refractive index was 6 to 9% too high, partly because their relaxed cells are denser than the measured ones."}, "notes": ["Local fields, which are strong in a molecule or a molecular ion, would lower the index most along its bonds, and can halve the birefringence.", "The onsets rest on HSE06's gap, which is too narrow in such crystals, and leave out excitons, which lower a real edge and so take back much of that error, or reverse it. In our two tests, that gap lay 0.3 and 0.4 eV above the measured edge of absorption.", "The remaining notes are on the crystal's structure and ground state.", "In a crystal of molecules, the gap in r²SCAN+rVV10 was typically 35 to 45% narrower than by G₀W₀ in our tests."], "caution": "Some of these results are doubtful; see the notes after them.", "structure": {"cell": {"a": 4.583, "b": 11.171, "c": 11.652, "beta": 94.57}, "sites": [["C", "2e", 0.1581, 0.25, 0.1645], ["C", "4f", 0.335, 0.504, 0.8333], ["C", "4f", 0.3307, 0.0847, 0.6351], ["C", "4f", 0.3644, 0.083, 0.2846], ["C", "4f", 0.4759, 0.5965, 0.8897], ["H", "2e", -0.0124, 0.25, 0.2247], ["H", "2e", 0.0663, 0.25, 0.0748], ["H", "4f", 0.1761, 0.0603, 0.8592], ["H", "4f", 0.1803, 0.1468, 0.6714], ["H", "4f", 0.2144, 0.0326, 0.5667], ["H", "4f", 0.2471, 0.1042, 0.3589], ["H", "4f", 0.4563, 0.6334, 0.9746], ["H", "4f", 0.4885, 0.6337, 0.3983], ["N", "4f", 0.3356, 0.1435, 0.1851], ["N", "4f", 0.4392, 0.0027, 0.726], ["Br", "2e", 0.8393, 0.25, 0.8646], ["Br", "2e", 0.8461, 0.25, 0.4376]], "relaxed_in": "r²SCAN+rVV10", "starting_structure": "a measured one from the Crystallography Open Database"}, "values": {"refractive_index_at_long_wavelengths": 1.73, "electronic_permittivity": 3.0, "refractive_index_at_589_nm": 1.76, "refractive_index_at_589_nm_by_polarisation": {"at 21° from a": 1.7, "along b": 1.76, "at 16° from c": 1.82}, "birefringence_at_long_wavelengths": 0.109, "birefringence_at_589_nm": 0.117, "abbe_number": 31, "onset_of_direct_absorption_at_1_per_μm_eV": 4.52, "onset_above_band_gap_eV": 0.2, "onset_of_direct_absorption_at_10_per_μm_eV": 4.73, "direct_absorption_at_589_nm_per_μm": 0, "efficiency_of_an_ideal_solar_cell_0.5_μm_thick_by_direct_absorption_percent": 0.0}, "ground_state": {"method": "r²SCAN+rVV10", "program": "dft", "energy_above_hull_meV_per_atom": 217, "magnetic_order": "none"}, "notes_on_the_results": {"notes": ["Every transition is moved up by 0.88 eV, which makes the least direct gap 4.32 eV, as in HSE06. That is also its band gap.", "The transition across r²SCAN+rVV10's least direct gap, at Γ, is weak: its Kane energy 2|p|²/m is 0.01 eV, as a mean over polarisations. That is summed over the 2 transitions within about 0.03 eV of the lowest. The first transition at that point whose mean Kane energy is 1 eV or more lies 1.59 eV higher.", "Some polarisation reaches 1 per μm at 4.38 eV, and at 4.61 eV all of them do, a spread of 0.24 eV. The first polarisation lies at 37° from c and the last at 42° from a, 80° apart. In between, the strongest absorption falls back to 1.7 per μm, at 4.49 eV.", "Up to 11 eV, the mean ε₂, smoothed by 0.1 eV, has 5 peaks, of which the lowest in energy and the most prominent are 0.88 at 4.9 eV, 2.3 at 6.3 eV, 4.0 at 7.3 eV and 2.2 at 10.0 eV.", "Spin–orbit coupling, which is left out, narrows the band gap by 0.08 eV, and may move the onsets by as much.", "The remaining notes are on the crystal's structure and ground state.", "Its volume ends 7% smaller than in the measured structure from which it began. The calculation leaves out thermal and zero-point expansion."]}, "run_times": {"this_property": ["HSE06 single point with band energies (58 atoms, 8 k-points, bands at 5 k-points): 22 s on 16 vCPUs (AMD EPYC).", "r²SCAN+rVV10 single point with independent-particle optics (58 atoms, 45 k-points, 227 bands, k·p interpolation between the k-points): 46 s on 16 vCPUs (AMD EPYC).", "r²SCAN+rVV10 single point with independent-particle optics (58 atoms, 45 k-points, 1 k-point for the optics, 82 empty bands): 21 s on 16 vCPUs (AMD EPYC).", "Together these used 24 vCPU-minutes."]}}